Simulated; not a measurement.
{"formula": "Sr2IrAgN", "space_group": "P4/mmm", "property": "optical response and colour of a metal", "method": {"name": "r²SCAN", "program": "dft", "known_error": "In our tests on 21 metals, its reflectance near 633 nm missed the measured one by 4 percentage points in the median, but by 19 to 28 in copper, TiN and AuAl₂, and in an earlier test by 38 in VN."}, "notes": ["The spectrum is that of independent particles, without local fields or spin–orbit coupling. The free electrons' damping isn't calculated, but taken as 0.1 eV. The transitions between bands are smeared by 0.1 eV, and their lifetimes, which would smooth peaks and dips, are left out.", "A reflectance is a flat surface's at normal incidence, and the colour is that of its mirror reflection in daylight. They and ε are means over polarisations. The film is free-standing and has that mean ε, and the sunlight is AM1.5G. The sphere is far smaller than the wavelength, and a value for a range is a mean over photon energy.", "r²SCAN puts the filled d bands of Ag too high, so any transitions from them begin too low, in a true metal by some tenths of an eV.", "The lowest plasmon is taken as the first energy at which ε₁ rises through zero with an ε₂ under 2, or under 5 if that zero is sharp. The strongest peak of energy loss can lie far higher. Over 8 eV ε₁ often grazes zero, so the plasmon can be many eV wide, and another zero could have counted. Its energy hasn't been tested against measurement."], "structure": {"cell": {"a": 5.441, "c": 3.77}, "sites": [["Sr", "2e", 0, 0.5, 0.5], ["Ir", "1a", 0, 0, 0], ["Ag", "1c", 0.5, 0.5, 0], ["N", "1b", 0, 0, 0.5]], "relaxed_in": "r²SCAN", "starting_structure": "a calculated one from the Open Quantum Materials Database"}, "values": {"unscreened_plasma_energy_of_free_electrons_eV": 4.69, "least_unscreened_plasma_energy_over_polarisations_eV": 3.22, "polarisation_of_plasmon_and_onset": "along c", "lowest_plasmon_eV": 8.64, "interband_onset_eV": null, "reflectance_percent": {"450 nm": 44, "550 nm": 50, "633 nm": 53, "650 nm": 53}, "permittivity_at_633_nm": {"ε1": -5.5, "ε2": 13}, "interband_ε2": {"0.5 eV": 7.4, "0.75 eV": 1.2, "1 eV": 3.3, "1.25 eV": 15, "1.5 eV": 20, "2 eV": 11, "3 eV": 8.3, "5 eV": 2.9}, "plasmonic_quality_−ε1/ε2_at_633_nm": 0.44, "colour_CIELAB": {"L*": 76, "a*": 1, "b*": 5, "C*": 5}, "sunlight_absorbed_by_an_opaque_piece_percent": 47, "daylight_through_a_10_nm_film_percent": 43, "width_of_hyperbolic_range_eV": 0.19, "absorption_of_a_small_sphere_in_water_um2_per_um3": {"400 to 700 nm": 24, "700 to 1350 nm": 5.9}, "mean_interband_ε2_from_800_to_2500_nm": 8.5}, "ground_state": {"method": "r²SCAN", "program": "dft", "energy_above_hull_meV_per_atom": 0, "magnetic_order": "none"}, "notes_on_the_results": {"notes": ["The free electrons' plasma energy is 4.69 eV (3.2 across c and 6.7 along c). The plasmon is given for light polarised along c, where the crystal conducts best. That polarisation's ε₁ first rises through zero at 4.71 eV, but with an ε₂ of 2.6 that is too damped to count as a plasmon. With such a loss a zero counts only if its width is under a fifth of its energy, and this one's width is 2.40 eV. The lowest zero that is sharp, or has little loss, is the plasmon at 8.64 eV. By axis, the lowest plasmons are: 0.85 eV across c and none under 8 eV (a zero at 4.71 eV is too damped) along c.", "Up to 8 eV, the mean ε₂ of the transitions between bands has local peaks of 20 at 1.5 eV and 3.6 at 5.8 eV. For light polarised along c, the ε₂ of the transitions between bands is already over 1 at 0.3 eV, the lowest energy that is looked at, so no onset is given. But it falls under 1 higher up. Counting only energies below 5 eV, it stays there longest from 0.61 eV, and that stretch ends at 0.94 eV. A clear window, in which it stays under 1 just above the plasmon, is looked for only where the plasmon lies under 5 eV.", "At 633 nm, by axis, ε is −0.06 + 10i across c and −16 + 18i along c. Depending on the polarisation, it reflects 42% across c and 73% along c, a contrast of 31 points.", "Between 0.5 and 5 eV, a small sphere of it in water absorbs with its most prominent peak at 4.00 eV, where its cross-section for each volume is 83 μm² per μm³ and ε is −2.0 + 2.7i for the polarisation that absorbs most. The sphere's plasmon needs ε₁ near −3.5 and a small ε₂.", "From 0.90 eV to 1.09 eV the crystal is hyperbolic: ε₁ is negative for one polarisation and positive for another, and in both larger in size than ε₂. The loss matters least at 1.00 eV, where ε is 8.5 + 4.8i across c and −22 + 7.0i along c. Its lower end is set by the positive ε₁, and just beyond it ε is 2.7 + 2.9i across c. Its upper end is set by the negative ε₁, and just beyond it ε is −11 + 12i along c."]}, "run_times": {"this_property": ["r²SCAN single point with independent-particle optics (5 atoms, 512 k-points, 48 empty bands, k·p interpolation between the k-points): 14 min on 4 vCPUs (AMD EPYC)."]}}